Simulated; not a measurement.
{"material": "amorphous Al₀.₈B₀.₂O₁.₅ on monolayer MoS₂", "family": "amorphous insulators on monolayer channels", "design": {"channel": "MoS2", "host": "Al", "guest": "B", "share": 0.2, "nitrogen": 0}, "what": "one periodic stack of amorphous Al₀.₈B₀.₂O₁.₅ and monolayer MoS₂, with two interfaces", "formula": "Al45Mo12B11H8O88S24", "method": "A stack is periodic, with one perfect trigonal prismatic sheet of 12 formula units between the two faces of a film of the insulator. The film was melted and quenched alone by the learned potential PET-MAD, with every mass set to 25 u, and four hydrogens on each face, which extra anions balance (two H₂O in an oxide). Restraints kept it within 21 Å, the anions apart, and each hydrogen on an anion near its face. That potential, with D3's dispersion, laid the sheet on the film and set the stack's height. Then r²SCAN+rVV10 relaxed its atoms for up to about eight steps at Γ, and r²SCAN at one other k-point lined up the sheet and the film's middle by the potentials at their atoms. The insulator's edges are medians over 6 cells of the glass alone, which PET-MAD quenched and r²SCAN relaxed. They are from PBE0 with 1/ε∞ of exact exchange, in one snapshot of PET-MAD's zero-point and 300 K vibrations. The sheet is cut from the 2H crystal, as r²SCAN+rVV10 relaxes that. Its edges are the free sheet's in HSE06, each moved as spin–orbit coupling moves r²SCAN's. The code is our DFT code, but for the crystal, the spin–orbit shifts and the glass's ε∞, which are VASP's.", "check_against_measurements": {"summary": "This method failed its check, against 20 barriers for holes by photoemission on MoS₂ and WS₂ of one or more layers. A change of insulator was 1.31 eV off (root mean square), where 0.5 was allowed and predicting no change gives 1.28. The values were 1.0 eV off, and the worst, one each of TiO₂ and ZnO, 2.5 eV. Three changes of channel on silica were 0.95 eV off, against 0.57. Six conduction edges by internal photoemission were from 0.4 eV too low to 1.4 eV too high. These figures are from before hydrogen was tethered to the anions in the melt. The channel's gap, which the barrier for electrons subtracts, is unchecked, as are the density, the permittivity and the bonds.", "properties": {}}, "caveats": ["The barriers rest on the dipoles of the film's faces, which the potential and the assumed amount of hydrogen set, and the standard errors leave that out. The potential feels no long-range field, and nothing keeps a film unpolarised. So a stack's barriers are for the film's middle, between faces whose own can differ by 2 eV. An insulator that is grown on a sheet may meet it quite differently, and its screening of the sheet's gap isn't included.", "A stack has a gap if r²SCAN gives it over 0.3 eV at its one k-point. The others are averaged in, and the mean is unsound if they are the majority.", "By our own rule, a cell is partly crystallised if its cations' strongest Bragg peak is over half a perfect crystal's. Glassy ones have 0.15 to 0.4 of it, and some lie between.", "The hybrid's gaps of these glasses can miss those of real films by about 2 eV either way. Silica's is 9.9 eV against a measured 8.9 (Afanas'ev and Stesmans, 2000).", "The quick quench leaves defects in some films, such as molecules of water, or silicon with under four anions."], "against_photoemission": "This very pair wasn't compared. In the check's Al₂O₃ on monolayer MoS₂, the insulator's conduction edge over the channel's valence edge is 0.31 eV above one group's measured value, and the barrier for holes is 0.61 eV below one group's measured value. In the check's Al₂O₃ on multilayer MoS₂, the barrier for holes is within 0.1 eV of the median of 2 series of measurements (whose values span 0.0 eV). This design may miss by another amount.", "this_stack": {"electron_barrier_ev": 2.152, "hole_barrier_ev": 3.443, "r2scan_gap_at_one_k_point_ev": 2.095}, "mean_of_all_stacks": {"electron_barrier_ev": 2.609, "hole_barrier_ev": 2.985, "percent_with_a_gap": 100.0}, "partly_crystallised": false, "strongest_bragg_peak_of_the_cations": 0.201, "closest_pair_across_without_hydrogen": {"atoms": "S–O", "angstrom": 2.94}, "hydrogens_on_no_anion": 0, "oxygens_with_two_or_more_hydrogens": 0, "quench_ps": 14.7, "structure_from_learned_potential": {"lattice_angstrom": [[11.0, 0.0, 0.0], [-5.5, 9.526, 0.0], [0.0, 0.0, 24.316]], "sites_fractional": [["Mo", 0.1633, 0.6685, 0.0612], ["S", 0.8291, 0.3344, 0.9984], ["S", 0.8291, 0.335, 0.1258], ["Mo", 0.3289, 0.0011, 0.0624], ["S", 0.9957, 0.6677, 0.9973], ["S", 0.9972, 0.6706, 0.1245], ["Mo", 0.1625, 0.1676, 0.0617], ["S", 0.8288, 0.8345, 0.9972], ["S", 0.8302, 0.8349, 0.1252], ["Mo", 0.3284, 0.5003, 0.0615], ["S", 0.9962, 0.1681, 0.9979], ["S", 0.9963, 0.1681, 0.1258], ["Mo", 0.4956, 0.8342, 0.0617], ["S", 0.162, 0.5007, 0.9973], ["S", 0.1628, 0.5023, 0.1255], ["Mo", 0.4956, 0.3346, 0.0622], ["S", 0.1642, 0.0024, 0.9979], ["S", 0.1614, 0.0012, 0.1259], ["Mo", 0.6626, 0.668, 0.0617], ["S", 0.3294, 0.3337, 0.9978], ["S", 0.3281, 0.3341, 0.1257], ["Mo", 0.8302, 0.0013, 0.0618], ["S", 0.4956, 0.6673, 0.9978], ["S", 0.4944, 0.6671, 0.1252], ["Mo", 0.6625, 0.1685, 0.0625], ["S", 0.3301, 0.8358, 0.9976], ["S", 0.3297, 0.8342, 0.1257], ["Mo", 0.8291, 0.5014, 0.0618], ["S", 0.4961, 0.1679, 0.9993], ["S", 0.4954, 0.1685, 0.1261], ["Mo", 0.9963, 0.8359, 0.0609], ["S", 0.6622, 0.5008, 0.998], ["S", 0.663, 0.5023, 0.1261], ["Mo", 0.9961, 0.3345, 0.0619], ["S", 0.6631, 0.0032, 0.9989], ["S", 0.6627, 0.0008, 0.1258], ["Al", 0.8455, 0.0803, 0.7443], ["O", 0.5049, 0.6991, 0.5701], ["Al", 0.3834, 0.2749, 0.3935], ["O", 0.7444, 0.2592, 0.3664], ["Al", 0.2059, 0.0634, 0.3087], ["O", 0.5171, 0.6555, 0.3446], ["B", 0.2445, 0.8167, 0.5981], ["O", 0.6909, 0.748, 0.4395], ["B", 0.4313, 0.4082, 0.4737], ["O", 0.9601, 0.7971, 0.4344], ["O", 0.9946, 0.1953, 0.7857], ["O", 0.6557, 0.7484, 0.2367], ["O", 0.9776, 0.5644, 0.4428], ["Al", 0.7996, 0.3751, 0.8637], ["O", 0.7892, 0.1846, 0.7076], ["Al", 0.0235, 0.0569, 0.5229], ["O", 0.4017, 0.2679, 0.4751], ["O", 0.704, 0.9321, 0.7756], ["O", 0.7306, 0.7591, 0.6145], ["Al", 0.514, 0.1963, 0.4866], ["Al", 0.0105, 0.152, 0.6445], ["Al", 0.0219, 0.6602, 0.2651], ["O", 0.5513, 0.7662, 0.6815], ["O", 0.896, 0.0184, 0.6883], ["Al", 0.6494, 0.7722, 0.7391], ["Al", 0.4984, 0.6563, 0.2705], ["Al", 0.0705, 0.5885, 0.7268], ["O", 0.5522, 0.4684, 0.645], ["O", 0.1608, 0.26, 0.6861], ["O", 0.5183, 0.678, 0.7884], ["O", 0.1765, 0.4566, 0.3036], ["O", 0.1868, 0.8355, 0.4389], ["O", 0.9046, 0.9533, 0.266], ["Al", 0.3365, 0.5863, 0.5335], ["Al", 0.2051, 0.3297, 0.3299], ["O", 0.1237, 0.7286, 0.5715], ["O", 0.0585, 0.5404, 0.6564], ["Al", 0.4731, 0.8949, 0.478], ["O", 0.0893, 0.0997, 0.5907], ["O", 0.364, 0.5142, 0.6564], ["O", 0.7826, 0.5884, 0.5078], ["B", 0.9539, 0.8641, 0.276], ["Al", 0.0293, 0.3615, 0.8157], ["O", 0.8962, 0.7306, 0.2515], ["B", 0.3575, 0.8741, 0.8282], ["O", 0.5331, 0.2567, 0.3824], ["O", 0.2135, 0.4278, 0.8008], ["Al", 0.2085, 0.0168, 0.8423], ["Al", 0.3344, 0.6067, 0.7832], ["O", 0.5223, 0.1458, 0.5505], ["O", 0.969, 0.4274, 0.7618], ["O", 0.5565, 0.1266, 0.2525], ["O", 0.7984, 0.538, 0.8325], ["O", 0.3484, 0.1868, 0.6426], ["Al", 0.095, 0.5063, 0.3518], ["Al", 0.6877, 0.8608, 0.5638], ["O", 0.035, 0.2208, 0.5039], ["O", 0.2028, 0.7685, 0.2552], ["O", 0.517, 0.3213, 0.2504], ["O", 0.3674, 0.1125, 0.8815], ["O", 0.2476, 0.8897, 0.8204], ["B", 0.4665, 0.1776, 0.2548], ["Al", 0.697, 0.4458, 0.6546], ["O", 0.2417, 0.6295, 0.3926], ["O", 0.9452, 0.5059, 0.2291], ["O", 0.9226, 0.444, 0.548], ["Al", 0.6188, 0.6136, 0.3891], ["O", 0.5214, 0.8557, 0.4114], ["O", 0.9639, 0.3949, 0.8739], ["O", 0.7576, 0.5936, 0.3692], ["B", 0.9606, 0.0871, 0.2888], ["O", 0.2224, 0.2999, 0.4018], ["O", 0.927, 0.2327, 0.6071], ["O", 0.0109, 0.3429, 0.3901], ["O", 0.6428, 0.8385, 0.8877], ["B", 0.4447, 0.3817, 0.2706], ["O", 0.2348, 0.1514, 0.7919], ["O", 0.0047, 0.6911, 0.7469], ["O", 0.3669, 0.3277, 0.3201], ["O", 0.1958, 0.4916, 0.5825], ["O", 0.5246, 0.0397, 0.6636], ["Al", 0.3268, 0.9676, 0.3956], ["Al", 0.836, 0.4702, 0.4909], ["O", 0.8853, 0.1472, 0.2999], ["B", 0.3111, 0.8041, 0.2882], ["O", 0.1209, 0.9905, 0.4885], ["O", 0.4492, 0.0319, 0.4506], ["Al", 0.178, 0.2688, 0.7603], ["O", 0.4985, 0.9817, 0.8359], ["O", 0.8491, 0.6006, 0.6319], ["Al", 0.6948, 0.9106, 0.4373], ["Al", 0.8312, 0.6082, 0.7621], ["Al", 0.9826, 0.5804, 0.6008], ["O", 0.8517, 0.901, 0.5229], ["O", 0.0479, 0.9523, 0.872], ["Al", 0.1119, 0.3293, 0.445], ["O", 0.2696, 0.0838, 0.3765], ["O", 0.439, 0.4881, 0.2468], ["Al", 0.3633, 0.3519, 0.6685], ["O", 0.3269, 0.0876, 0.2601], ["Al", 0.5644, 0.85, 0.8291], ["O", 0.0447, 0.8843, 0.6543], ["O", 0.0632, 0.89, 0.3081], ["Al", 0.4749, 0.134, 0.6187], ["O", 0.2482, 0.6244, 0.7251], ["O", 0.4013, 0.7472, 0.2849], ["Al", 0.2397, 0.5738, 0.6504], ["B", 0.6597, 0.2817, 0.3981], ["O", 0.0116, 0.6075, 0.3358], ["O", 0.7705, 0.7131, 0.7257], ["O", 0.6914, 0.3169, 0.4575], ["B", 0.3762, 0.2381, 0.773], ["B", 0.0938, 0.8815, 0.4561], ["Al", 0.5111, 0.8816, 0.6457], ["Al", 0.1836, 0.0256, 0.625], ["Al", 0.854, 0.1901, 0.3662], ["O", 0.1054, 0.1544, 0.3008], ["O", 0.4894, 0.463, 0.4225], ["Al", 0.412, 0.7388, 0.3616], ["O", 0.3582, 0.7475, 0.8277], ["Al", 0.7351, 0.1577, 0.6367], ["O", 0.1495, 0.4798, 0.4848], ["O", 0.3266, 0.7664, 0.6245], ["Al", 0.8683, 0.7711, 0.6573], ["Al", 0.0332, 0.3601, 0.5521], ["Al", 0.1693, 0.6457, 0.4578], ["O", 0.3405, 0.8739, 0.3395], ["O", 0.6348, 0.9282, 0.5036], ["O", 0.674, 0.9827, 0.6079], ["O", 0.64, 0.2928, 0.8969], ["O", 0.8289, 0.0544, 0.4082], ["O", 0.4806, 0.2176, 0.7848], ["Al", 0.7849, 0.3164, 0.7462], ["Al", 0.5437, 0.169, 0.8439], ["Al", 0.9245, 0.6443, 0.3897], ["O", 0.6736, 0.2852, 0.632], ["O", 0.7412, 0.4436, 0.7252], ["O", 0.3782, 0.3455, 0.7425], ["O", 0.3873, 0.4668, 0.5096], ["Al", 0.8186, 0.7486, 0.4839], ["O", 0.3298, 0.7344, 0.4992], ["O", 0.7239, 0.2433, 0.81], ["O", 0.2916, 0.9577, 0.6005], ["Al", 0.5444, 0.6297, 0.6314], ["H", 0.9982, 0.459, 0.2243], ["H", 0.6535, 0.1998, 0.2525], ["H", 0.7144, 0.8482, 0.2406], ["H", 0.8016, 0.697, 0.2357], ["H", 0.6637, 0.9055, 0.9166], ["H", 0.9854, 0.9886, 0.8682], ["H", 0.3821, 0.1752, 0.9116], ["H", 0.7267, 0.5427, 0.8539]]}, "structure_after_r2scan": {"lattice_angstrom": [[11.0, 0.0, 0.0], [-5.5, 9.526, 0.0], [0.0, 0.0, 24.316]], "sites_fractional": [["Mo", 0.1525, 0.6715, 0.0634], ["S", 0.8189, 0.3383, 0.9998], ["S", 0.8171, 0.3372, 0.1278], ["Mo", 0.3181, 0.0045, 0.0643], ["S", 0.9854, 0.6709, 0.9989], ["S", 0.9863, 0.6734, 0.1269], ["Mo", 0.1519, 0.1711, 0.0638], ["S", 0.8185, 0.8379, 0.9989], ["S", 0.8199, 0.8388, 0.127], ["Mo", 0.3179, 0.5042, 0.0639], ["S", 0.9858, 0.1721, 0.9993], ["S", 0.9849, 0.171, 0.128], ["Mo", 0.485, 0.8378, 0.0634], ["S", 0.1518, 0.5043, 0.9993], ["S", 0.1519, 0.505, 0.1281], ["Mo", 0.4855, 0.3388, 0.0642], ["S", 0.1532, 0.0057, 0.9993], ["S", 0.1507, 0.0039, 0.1283], ["Mo", 0.6519, 0.6716, 0.0637], ["S", 0.3188, 0.3379, 0.9996], ["S", 0.3177, 0.3371, 0.1282], ["Mo", 0.8189, 0.0049, 0.0633], ["S", 0.4841, 0.6701, 0.9995], ["S", 0.4843, 0.6712, 0.1277], ["Mo", 0.6518, 0.1717, 0.0637], ["S", 0.3187, 0.8387, 0.9992], ["S", 0.3193, 0.8379, 0.1278], ["Mo", 0.8185, 0.5048, 0.0638], ["S", 0.4843, 0.1715, 0.0008], ["S", 0.485, 0.1715, 0.128], ["Mo", 0.9857, 0.8388, 0.0628], ["S", 0.6517, 0.5047, 0.9995], ["S", 0.6528, 0.5061, 0.1283], ["Mo", 0.9851, 0.3383, 0.0639], ["S", 0.6518, 0.0058, 0.9996], ["S", 0.6521, 0.0043, 0.1278], ["Al", 0.8459, 0.077, 0.7438], ["O", 0.5056, 0.6975, 0.5696], ["Al", 0.3872, 0.2764, 0.393], ["O", 0.749, 0.2605, 0.3668], ["Al", 0.2143, 0.0667, 0.3072], ["O", 0.5197, 0.6567, 0.3442], ["B", 0.2454, 0.8147, 0.5978], ["O", 0.6936, 0.7485, 0.4391], ["B", 0.4348, 0.4088, 0.4737], ["O", 0.9621, 0.7973, 0.4337], ["O", 0.9945, 0.1927, 0.7848], ["O", 0.6618, 0.7485, 0.2382], ["O", 0.9811, 0.5652, 0.4429], ["Al", 0.7957, 0.3695, 0.8641], ["O", 0.7902, 0.1825, 0.707], ["Al", 0.0255, 0.0572, 0.5223], ["O", 0.4058, 0.2682, 0.4744], ["O", 0.7039, 0.9291, 0.7748], ["O", 0.7319, 0.7565, 0.6135], ["Al", 0.5167, 0.1954, 0.4863], ["Al", 0.0116, 0.1505, 0.6442], ["Al", 0.0234, 0.6588, 0.2649], ["O", 0.5525, 0.7638, 0.6809], ["O", 0.897, 0.0167, 0.6876], ["Al", 0.6499, 0.769, 0.7387], ["Al", 0.5015, 0.6582, 0.2699], ["Al", 0.0724, 0.5864, 0.7265], ["O", 0.5538, 0.4666, 0.6449], ["O", 0.1617, 0.2586, 0.6856], ["O", 0.5192, 0.6749, 0.788], ["O", 0.182, 0.459, 0.3031], ["O", 0.1895, 0.8367, 0.4378], ["O", 0.9103, 0.9554, 0.2661], ["Al", 0.3369, 0.5849, 0.5327], ["Al", 0.2113, 0.3323, 0.3287], ["O", 0.1246, 0.7264, 0.5711], ["O", 0.0599, 0.5379, 0.656], ["Al", 0.4759, 0.8962, 0.478], ["O", 0.0911, 0.0994, 0.59], ["O", 0.3653, 0.5122, 0.6555], ["O", 0.7853, 0.5882, 0.5071], ["B", 0.9599, 0.8663, 0.276], ["Al", 0.0286, 0.3576, 0.816], ["O", 0.8989, 0.7312, 0.2527], ["B", 0.3578, 0.8704, 0.8255], ["O", 0.5375, 0.2594, 0.3817], ["O", 0.2134, 0.4243, 0.8007], ["Al", 0.2055, 0.0082, 0.8397], ["Al", 0.3353, 0.6025, 0.783], ["O", 0.5224, 0.1409, 0.5498], ["O", 0.9707, 0.4255, 0.7616], ["O", 0.5725, 0.1365, 0.2537], ["O", 0.8023, 0.5365, 0.8321], ["O", 0.3494, 0.1852, 0.6418], ["Al", 0.0988, 0.5075, 0.3509], ["Al", 0.6888, 0.8588, 0.5636], ["O", 0.0375, 0.2215, 0.5032], ["O", 0.204, 0.7666, 0.2551], ["O", 0.526, 0.3264, 0.2508], ["O", 0.3633, 0.104, 0.8794], ["O", 0.2482, 0.8853, 0.8156], ["B", 0.4789, 0.1833, 0.2554], ["Al", 0.6981, 0.4432, 0.6544], ["O", 0.2449, 0.6314, 0.3918], ["O", 0.9441, 0.5003, 0.2322], ["O", 0.9252, 0.4428, 0.5476], ["Al", 0.6213, 0.6142, 0.3886], ["O", 0.5241, 0.8565, 0.4113], ["O", 0.9598, 0.3876, 0.8738], ["O", 0.7595, 0.5925, 0.3695], ["B", 0.968, 0.0898, 0.2885], ["O", 0.2251, 0.3002, 0.4008], ["O", 0.9279, 0.2308, 0.6066], ["O", 0.0146, 0.3456, 0.3899], ["O", 0.6442, 0.8388, 0.8873], ["B", 0.4516, 0.3851, 0.2704], ["O", 0.2337, 0.1479, 0.7914], ["O", 0.005, 0.6889, 0.7443], ["O", 0.373, 0.3304, 0.3198], ["O", 0.197, 0.4899, 0.582], ["O", 0.5258, 0.0375, 0.663], ["Al", 0.3296, 0.9687, 0.3948], ["Al", 0.8389, 0.4699, 0.4907], ["O", 0.8934, 0.1502, 0.3003], ["B", 0.3139, 0.8048, 0.2875], ["O", 0.1233, 0.9916, 0.4874], ["O", 0.4524, 0.0326, 0.4496], ["Al", 0.1775, 0.2654, 0.76], ["O", 0.4986, 0.978, 0.8335], ["O", 0.8496, 0.5976, 0.6312], ["Al", 0.6973, 0.911, 0.4371], ["Al", 0.8329, 0.6062, 0.7617], ["Al", 0.9841, 0.5788, 0.6007], ["O", 0.8541, 0.9008, 0.5224], ["O", 0.039, 0.9304, 0.865], ["Al", 0.1155, 0.3306, 0.4444], ["O", 0.274, 0.0861, 0.3758], ["O", 0.4437, 0.4901, 0.2466], ["Al", 0.3642, 0.3502, 0.6681], ["O", 0.3396, 0.0905, 0.2607], ["Al", 0.5648, 0.8473, 0.8285], ["O", 0.0449, 0.8823, 0.6526], ["O", 0.071, 0.8938, 0.3071], ["Al", 0.4758, 0.1317, 0.6184], ["O", 0.2499, 0.6215, 0.7248], ["O", 0.4056, 0.7497, 0.2841], ["Al", 0.2411, 0.5715, 0.6499], ["B", 0.6631, 0.2829, 0.3978], ["O", 0.0151, 0.609, 0.336], ["O", 0.7705, 0.7095, 0.7248], ["O", 0.6938, 0.3168, 0.4574], ["B", 0.3751, 0.2332, 0.7723], ["B", 0.0964, 0.8826, 0.455], ["Al", 0.5122, 0.8794, 0.6454], ["Al", 0.1846, 0.0243, 0.6242], ["Al", 0.8583, 0.1913, 0.3661], ["O", 0.1135, 0.1575, 0.299], ["O", 0.4917, 0.4641, 0.4222], ["Al", 0.4155, 0.7408, 0.361], ["O", 0.3584, 0.7436, 0.827], ["Al", 0.7352, 0.1548, 0.6363], ["O", 0.1557, 0.4816, 0.4839], ["O", 0.3274, 0.7644, 0.6243], ["Al", 0.869, 0.7679, 0.6566], ["Al", 0.0345, 0.3581, 0.5522], ["Al", 0.1726, 0.6462, 0.4571], ["O", 0.3443, 0.8757, 0.3387], ["O", 0.6374, 0.9276, 0.5033], ["O", 0.6754, 0.9803, 0.6077], ["O", 0.6357, 0.2831, 0.8967], ["O", 0.8318, 0.0549, 0.4082], ["O", 0.4785, 0.21, 0.7827], ["Al", 0.7869, 0.3143, 0.7459], ["Al", 0.5416, 0.164, 0.8426], ["Al", 0.9267, 0.6435, 0.3897], ["O", 0.6746, 0.2831, 0.631], ["O", 0.743, 0.4413, 0.7248], ["O", 0.3782, 0.342, 0.7421], ["O", 0.3896, 0.4657, 0.5098], ["Al", 0.8209, 0.7484, 0.4834], ["O", 0.3323, 0.7351, 0.4987], ["O", 0.7229, 0.2417, 0.8091], ["O", 0.2924, 0.956, 0.6001], ["Al", 0.5457, 0.6273, 0.6307], ["H", 0.0004, 0.4615, 0.2197], ["H", 0.6684, 0.2126, 0.2529], ["H", 0.721, 0.8487, 0.24], ["H", 0.8031, 0.6978, 0.2378], ["H", 0.6583, 0.9015, 0.9172], ["H", 0.9855, 0.9744, 0.8741], ["H", 0.3799, 0.1593, 0.9121], ["H", 0.7792, 0.5844, 0.8599]]}, "definitions": "The barrier for holes is the channel's valence edge less the insulator's, and that for electrons is the insulator's conduction edge less the channel's. By our own rule, the glass's valence edge passes over one filled level for every 20 anions, which in oxides usually puts it 0.2 to 0.7 eV under the highest, and with nitrogen can put it further. Its conduction edge passes over up to as many empty levels that are spread over fewer than ten atoms.", "run_times": ["r²SCAN and HSE06 on the channel in our DFT code, 2 runs (3 to 12 atoms): 8 to 30 s each on 16 vCPUs (AMD EPYC, Intel Xeon).", "melt, quench and vibrations of the glass with PET-MAD, 6 runs (125 atoms): 2,218 to 2,417 s each on 4 vCPUs (AMD EPYC).", "r²SCAN relaxation of the glass in our DFT code, 6 runs (125 atoms): 104 to 280 s each on 16 vCPUs (AMD EPYC).", "levels of the glass in our DFT code, once with HSE06 and twice with dielectric-dependent PBE0, 6 runs (125 atoms): 142 to 406 s each on 16 vCPUs (AMD EPYC, Intel Xeon).", "melt and quench of the film with PET-MAD, 16 runs (152 atoms): 932 to 2,640 s each on 4 vCPUs (AMD EPYC, Intel Xeon).", "relaxation of the sheet on the film with PET-MAD and D3, 16 runs (188 atoms): 267 to 714 s each on 4 vCPUs (AMD EPYC, Intel Xeon).", "r²SCAN+rVV10 relaxation of the stack in our DFT code, 16 runs (188 atoms): 43 to 129 s each on 16 vCPUs (AMD EPYC, Intel Xeon)."]}